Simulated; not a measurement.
{"molecule": "HfOI", "what": "How iodooxohafnium ionises, takes up an electron and breaks into ions, in the gas", "formula": "HfIO", "about": "Each species is calculated as one molecule in vacuum, in its lowest form found. Molecules are chosen to fill series, and some have never been made.", "series": ["The ions of MOI, in the gas", "The ions of Hf(O)X, in the gas", "The ions of HfOIₙ, in the gas", "Ions by the loss of O from MOI, in the gas", "Ions by the loss of O from Hf(O)X, in the gas", "Ions by the loss of O from HfOIₙ, in the gas", "Ions by the loss of I from MOI, in the gas", "Ions by the loss of X from Hf(O)X, in the gas"], "method": {"program": "PySCF 2.15.1, with density fitting. Our own code converges most of its orbitals, by direct minimisation, moves the atoms, and does some of its sums in a faster order.", "structures": "Relaxed in ωB97X-D3(BJ) and def2-TZVP (def2-SVP on C and H past 12 atoms), with core potentials beyond Kr, and with diffuse s and p functions for an anion. Differences of its forces gave the harmonic vibrations. Hirshfeld's charges and spins rest on spherical, spin-restricted Hartree–Fock atoms in their ground configurations, with fractional fillings.", "search": "A neutral's shapes, conformers and spins were searched with the learned potential OrbMol-v2, and then with DFT. Each ion was relaxed in its likely spins, first in def2-SVP, from the neutral's structure, from forms that the potential proposed and, with up to 8 atoms, from stretched and bent ones. It's the lowest form that any start reached, even if its bonds changed. Other isomers weren't searched for, and may lie lower.", "energies": "Differences of single points on those structures, with all electrons and scalar relativity (X2C), in x2c-TZVPPall with diffuse s, p and d functions (on H, x2c-TZVPall with a diffuse s). Each electronic state is the lowest found in ωB97X-D3(BJ), and the other methods start from it. Open shells are unrestricted, and so is a singlet where that was found to lower it. The main method is ωB97M-V, whose VV10 term is added after convergence, and B2GP-PLYP is a double hybrid. Each species has the spin that is lowest in ωB97M-V, unless all three other functionals put another lower. PBE0, and r²SCAN more so, tend to spread a hole or an extra electron too widely, which makes such ions too stable. An anion counts only if it holds its electron, in ωB97M-V and at its own structure, since the energy of one that doesn't depends on the basis.", "CCSD(T)": "On BHandHLYP's determinant of the same state, in x2c-QZVPPall with diffuse s to f functions (on H, x2c-TZVPPall with diffuse s and p). The empty orbitals are cut to the natural ones with fillings over about 10⁻⁴, and MP2 adds the rest. The valence is correlated, with the outer core of groups 1 to 12 and the filled d shell of groups 13 and 14. It isn't extrapolated to a complete basis.", "shared_terms": "Every method's value includes the same spin–orbit shift, from two-component X2C with Boettger's screening, in a split-valence basis, with 30% exact and 70% non-collinear Slater exchange, whose spin part is scaled where a transition metal's spin would otherwise change. In tests that scaling itself lowered a state by up to 0.14 eV (2% of an ionisation energy), and which states had it isn't recorded. The shift can also miss much of a degenerate level's lowering, which matters most in small radicals of heavy metals. Adiabatic values and thresholds are for 0 K, with the same unscaled zero-point energies. Vertical ones have none. An affinity is positive where the anion lies below the neutral.", "neutrals_whose_search_was_refined_in_PBE0-D3(BJ)_in_dft": ["HfI"]}, "checks_against_measurements": ["On 24 measured vertical ionisation energies of transition metals' compounds (d⁰ and d¹⁰ halides and oxides, metallocenes and two carbonyls), ωB97M-V is off by a mean of 0.22 eV (2.3%), which passes the limit of 5% that was set beforehand, as do its trends. It had no case like this one, so this counts as unchecked.", "On 23 measured adiabatic ionisation energies of transition metals' compounds (small oxides, carbonyls, Cp compounds and three monofluorides), ωB97M-V is off by a mean of 0.22 eV (2.9%), which passes the limit of 5% that was set beforehand, as do its trends. It had no case like this one, so this counts as unchecked.", "On 36 measured adiabatic electron affinities of transition metals' compounds (mostly oxides and carbonyls, with only two halides), ωB97M-V is off by a mean of 0.20 eV (9.8%), which passes the limit of 12% that was set beforehand, as do its trends. It had no case like this one, so this counts as unchecked.", "On 14 measured vertical detachment energies (two thirds of them of metal halides' closed-shell anions), ωB97M-V is off by a mean of 0.13 eV (2.7%), but that is too few to judge. It gave no value for 1 more. Its mean signed error is -2.0%, and its largest is 0.22 eV. Its differences between related molecules are 17% off, and 5 of the 5 that are clearly not zero have the right sign. The other methods' mean errors are PBE0-D3(BJ) 11.1% on 14, r²SCAN-D4 15.0% on 14, B2GP-PLYP-D3(BJ) 5.4% on 14, CCSD(T) 1.2% on 14.", "On 16 measured thresholds of dissociative ionisation (of halomethanes, three hydrides and three carbonyls), ωB97M-V is off by a mean of 0.25 eV (2.1%), which passes the limit of 3% that was set beforehand, as do its trends. It had no case like this one, so this counts as unchecked.", "Vertical affinities and the other thresholds have no check of their own."], "check_of_the_search": "120 of these molecules, of up to 25 atoms, were drawn at random and calculated again from other starts, with twice the search. Of 63 main-group ones, 59 kept their ionisation energies and adiabatic affinity within 0.05 eV (about 0.5% of an ionisation energy), and in 1 a value changed by over 0.2 eV or only one search found the ion. Of 57 with a transition metal, 54 kept their ionisation energies and adiabatic affinity within 0.05 eV (about 0.5% of an ionisation energy), and in none a value changed by over 0.2 eV or only one search found the ion.", "check_in_a_second_code": "Psi4 1.11 repeated ωB97M-V's single points for 56 small molecules drawn at random, from its own first guess and with no search for the electronic state. Of 99 adiabatic ionisation energies and affinities, 88 agree within 0.02 eV (about 0.2% of an ionisation energy, or 1% of an affinity), and 9 differ by over 0.1 eV. In 8 of those Psi4's total energies are the higher, as they would be if it stopped in a higher state. The median difference is 0.3 meV. ", "doubts": ["ωB97X-D3(BJ)'s bonds from iodine to heavy atoms are often 1 to 2% shorter than PBE0-D3(BJ)'s, and probably too short and stiff. We estimate that this lowers every method's vertical affinity and detachment energy by about 0.05 eV for each iodine, and by up to 0.3 eV (10 to 17%) in SnI4.", "Some of these results are doubtful; see the notes after them."], "ionisation": {"vertical_ionisation_energy": {"eV": {"ωB97M-V": 7.53, "PBE0-D3(BJ)": 7.56, "r²SCAN-D4": 7.56, "B2GP-PLYP-D3(BJ)": 7.45, "CCSD(T)": 7.43}, "agreement": "They agree on its sign, and span 0.13 eV (2% of ωB97M-V's).", "of_which_eV": {"spin–orbit": -0.01}}, "adiabatic_ionisation_energy": {"eV": {"ωB97M-V": 7.46, "PBE0-D3(BJ)": 7.48, "r²SCAN-D4": 7.49, "B2GP-PLYP-D3(BJ)": 7.42, "CCSD(T)": 7.42}, "agreement": "They agree on its sign, and span 0.07 eV (1% of ωB97M-V's).", "of_which_eV": {"zero-point": 0.01, "spin–orbit": -0.02}}, "the_ion's_relaxation_from_the_neutral's_structure_in_ωB97M-V_eV": -0.07, "the_orbital_that_is_emptied_in_ωB97M-V": {"percent_on": {"Hf 6s": 59, "Hf 5d": 25, "I 5p": 4, "beyond the free atoms' filled and partly filled shells": 10}, "rms_radius_Å": 1.9, "without_that_electron_it_is_a": "singlet"}}, "attachment": {"vertical_electron_affinity": {"eV": {"ωB97M-V": 1.95, "PBE0-D3(BJ)": 1.75, "r²SCAN-D4": 1.61, "B2GP-PLYP-D3(BJ)": 1.82, "CCSD(T)": 2.04}, "agreement": "They agree on its sign, and span 0.43 eV (22% of ωB97M-V's).", "of_which_eV": {"spin–orbit": 0.0}}, "adiabatic_electron_affinity": {"eV": {"ωB97M-V": 2.07, "PBE0-D3(BJ)": 1.85, "r²SCAN-D4": 1.7, "B2GP-PLYP-D3(BJ)": 1.96, "CCSD(T)": 2.2}, "agreement": "They agree on its sign, and span 0.50 eV (24% of ωB97M-V's).", "of_which_eV": {"zero-point": 0.01, "spin–orbit": -0.02}}, "anion's_vertical_detachment_energy": {"eV": {"ωB97M-V": 2.14, "PBE0-D3(BJ)": 1.93, "r²SCAN-D4": 1.78, "B2GP-PLYP-D3(BJ)": 1.99, "CCSD(T)": 2.21}, "agreement": "They agree on its sign, and span 0.43 eV (20% of ωB97M-V's).", "of_which_eV": {"spin–orbit": 0.0}}, "the_ion's_relaxation_from_the_neutral's_structure_in_ωB97M-V_eV": -0.14, "the_extra_electron's_orbital_in_the_relaxed_anion_in_ωB97M-V": {"percent_on": {"Hf 6s": 65, "Hf 5d": 18, "I 5p": 5, "beyond the free atoms' filled and partly filled shells": 9}, "rms_radius_Å": 2.2, "without_that_electron_it_is_a": "doublet"}}, "breaking": {"a_threshold_is": "The least energy that an electron has to bring, for two parts at rest in their lowest forms. An ion can appear later than that, since no barrier or rate of breaking is calculated, and attachment happens only at the molecule's resonances, which aren't calculated either. A negative threshold means that the step gives out energy. To break a bond into neutrals or an ion pair, an electron usually has to excite the molecule first, which can take several eV more than the energy given. Only the breaks that are listed were calculated, and another, such as one within a ligand or the loss of H2 or HX, may need less.", "breaks": [{"parts": [{"species": "HfI", "name": "hafnium monoiodide", "spins": {"HfI": "doublet", "HfI⁺": "singlet", "HfI⁻": "triplet"}, "in_ωB97M-V_eV": {"adiabatic ionisation energy": 6.84, "adiabatic electron affinity": 0.81}}, {"species": "O", "name": "oxygen atom", "spins": {"O": "triplet", "O⁺": "quartet", "O⁻": "doublet"}, "in_ωB97M-V_eV": {"adiabatic ionisation energy": 13.79, "adiabatic electron affinity": 1.47}}], "thresholds": [{"bond dissociation energy at 0 K": "HfOI → HfI + O", "eV": {"ωB97M-V": 7.47, "PBE0-D3(BJ)": 7.68, "r²SCAN-D4": 8.02, "B2GP-PLYP-D3(BJ)": 7.83, "CCSD(T)": 7.6}, "agreement": "They agree on its sign, and span 0.55 eV (7% of ωB97M-V's).", "of_which_eV": {"zero-point": -0.07, "spin–orbit": -0.2}}, {"dissociative ionisation": "e⁻ + HfOI → HfI⁺ + O + 2 e⁻", "eV": {"ωB97M-V": 14.31, "PBE0-D3(BJ)": 14.41, "r²SCAN-D4": 14.66, "B2GP-PLYP-D3(BJ)": 14.58, "CCSD(T)": 14.49}, "agreement": "They agree on its sign, and span 0.35 eV (2% of ωB97M-V's).", "of_which_eV": {"zero-point": -0.07, "spin–orbit": -0.08}, "dissociation_energy_of_HfOI⁺_into_these_in_ωB97M-V_eV": 6.85}, {"dissociative ionisation": "e⁻ + HfOI → HfI + O⁺ + 2 e⁻", "eV": {"ωB97M-V": 21.26, "PBE0-D3(BJ)": 21.51, "r²SCAN-D4": 21.71, "B2GP-PLYP-D3(BJ)": 21.48, "CCSD(T)": 21.11}, "agreement": "They agree on its sign, and span 0.60 eV (3% of ωB97M-V's).", "of_which_eV": {"zero-point": -0.07, "spin–orbit": -0.2}, "dissociation_energy_of_HfOI⁺_into_these_in_ωB97M-V_eV": 13.8}, {"dissociative attachment": "e⁻ + HfOI → HfI⁻ + O", "eV": {"ωB97M-V": 6.66, "PBE0-D3(BJ)": 6.75, "r²SCAN-D4": 7.01, "B2GP-PLYP-D3(BJ)": 7.02, "CCSD(T)": 6.78}, "agreement": "They agree on its sign, and span 0.36 eV (5% of ωB97M-V's).", "of_which_eV": {"zero-point": -0.07, "spin–orbit": -0.14}, "dissociation_energy_of_HfOI⁻_into_these_in_ωB97M-V_eV": 8.74}, {"dissociative attachment": "e⁻ + HfOI → HfI + O⁻", "eV": {"ωB97M-V": 6.0, "PBE0-D3(BJ)": 6.31, "r²SCAN-D4": 6.53, "B2GP-PLYP-D3(BJ)": 6.46, "CCSD(T)": 6.21}, "agreement": "They agree on its sign, and span 0.53 eV (9% of ωB97M-V's).", "of_which_eV": {"zero-point": -0.07, "spin–orbit": -0.2}, "dissociation_energy_of_HfOI⁻_into_these_in_ωB97M-V_eV": 8.07}, {"ion pair": "e⁻ + HfOI → HfI⁺ + O⁻ + e⁻", "eV": {"ωB97M-V": 12.84, "PBE0-D3(BJ)": 13.04, "r²SCAN-D4": 13.17, "B2GP-PLYP-D3(BJ)": 13.21, "CCSD(T)": 13.09}, "agreement": "They agree on its sign, and span 0.37 eV (3% of ωB97M-V's).", "of_which_eV": {"zero-point": -0.07, "spin–orbit": -0.08}}]}, {"parts": [{"species": "HfO", "name": "hafnium monoxide", "spins": {"HfO": "singlet", "HfO⁺": "doublet", "HfO⁻": "doublet"}, "in_ωB97M-V_eV": {"adiabatic ionisation energy": 7.98, "adiabatic electron affinity": 0.52}}, {"species": "I", "name": "iodine atom", "spins": {"I": "doublet", "I⁺": "triplet", "I⁻": "singlet"}, "in_ωB97M-V_eV": {"adiabatic ionisation energy": 10.32, "adiabatic electron affinity": 2.92}}], "thresholds": [{"bond dissociation energy at 0 K": "HfOI → HfO + I", "eV": {"ωB97M-V": 2.61, "PBE0-D3(BJ)": 2.99, "r²SCAN-D4": 3.28, "B2GP-PLYP-D3(BJ)": 2.91, "CCSD(T)": 2.62}, "agreement": "They agree on its sign, and span 0.67 eV (26% of ωB97M-V's).", "of_which_eV": {"zero-point": -0.02, "spin–orbit": -0.25}}, {"dissociative ionisation": "e⁻ + HfOI → HfO⁺ + I + 2 e⁻", "eV": {"ωB97M-V": 10.59, "PBE0-D3(BJ)": 10.72, "r²SCAN-D4": 10.88, "B2GP-PLYP-D3(BJ)": 10.69, "CCSD(T)": 10.48}, "agreement": "They agree on its sign, and span 0.40 eV (4% of ωB97M-V's).", "of_which_eV": {"zero-point": -0.02, "spin–orbit": -0.25}, "dissociation_energy_of_HfOI⁺_into_these_in_ωB97M-V_eV": 3.13}, {"dissociative ionisation": "e⁻ + HfOI → HfO + I⁺ + 2 e⁻", "eV": {"ωB97M-V": 12.93, "PBE0-D3(BJ)": 13.35, "r²SCAN-D4": 13.67, "B2GP-PLYP-D3(BJ)": 13.18, "CCSD(T)": 12.87}, "agreement": "They agree on its sign, and span 0.80 eV (6% of ωB97M-V's).", "of_which_eV": {"zero-point": -0.02, "spin–orbit": -0.46}, "dissociation_energy_of_HfOI⁺_into_these_in_ωB97M-V_eV": 5.47}, {"dissociative attachment": "e⁻ + HfOI → HfO⁻ + I", "eV": {"ωB97M-V": 2.08, "PBE0-D3(BJ)": 2.28, "r²SCAN-D4": 2.3, "B2GP-PLYP-D3(BJ)": 2.45, "CCSD(T)": 2.03}, "agreement": "They agree on its sign, and span 0.42 eV (20% of ωB97M-V's).", "of_which_eV": {"zero-point": -0.03, "spin–orbit": -0.44}, "dissociation_energy_of_HfOI⁻_into_these_in_ωB97M-V_eV": 4.16}, {"dissociative attachment": "e⁻ + HfOI → HfO + I⁻", "eV": {"ωB97M-V": -0.32, "PBE0-D3(BJ)": 0.02, "r²SCAN-D4": 0.28, "B2GP-PLYP-D3(BJ)": 0.0, "CCSD(T)": -0.32}, "agreement": "They disagree on its sign, and span 0.60 eV (188% of ωB97M-V's).", "of_which_eV": {"zero-point": -0.02, "spin–orbit": 0.06}, "dissociation_energy_of_HfOI⁻_into_these_in_ωB97M-V_eV": 1.76}, {"ion pair": "e⁻ + HfOI → HfO⁺ + I⁻ + e⁻", "eV": {"ωB97M-V": 7.66, "PBE0-D3(BJ)": 7.75, "r²SCAN-D4": 7.87, "B2GP-PLYP-D3(BJ)": 7.77, "CCSD(T)": 7.54}, "agreement": "They agree on its sign, and span 0.33 eV (4% of ωB97M-V's).", "of_which_eV": {"zero-point": -0.02, "spin–orbit": 0.05}}]}], "notes": ["In ωB97M-V the lowest dissociative ionisation here is e⁻ + HfOI → HfO⁺ + I + 2 e⁻, at 10.59 eV. It's the lowest in the other methods too.", "In ωB97M-V the lowest dissociative attachment here is e⁻ + HfOI → HfO + I⁻, at -0.32 eV. It's the lowest in the other methods too."]}, "structures": [{"species": "HfOI", "spin": "doublet", "⟨S²⟩_in_ωB97M-V": 0.75, "starts_relaxed": {"by the learned potential": 8, "by DFT": 5}, "in_ωB97X-D3(BJ)": {"parts": [{"part": "Hf", "count": 1, "Hirshfeld_charge_e": 0.65, "Hirshfeld_spin": 0.95}, {"part": "O", "count": 1, "distances_Å": {"Hf–O": 1.734}, "Hirshfeld_charge_e": -0.48, "Hirshfeld_spin": 0.0}, {"part": "I", "count": 1, "distances_Å": {"Hf–I": 2.68}, "Hirshfeld_charge_e": -0.17, "Hirshfeld_spin": 0.04}], "angles_degrees": {"I–Hf–O": [113]}, "zero_point_energy_eV": 0.082, "harmonic_wavenumbers_cm⁻¹": "133 217 976", "atoms_Å": "Hf 0.000 0.000 0.000; O -1.607 -0.536 0.368; I 1.335 -1.663 -1.623"}}, {"species": "HfOI⁺", "spin": "singlet", "spins_relaxed": ["singlet", "triplet"], "starts_relaxed": {"by the learned potential": 40, "by DFT": 10}, "in_ωB97X-D3(BJ)": {"parts": [{"part": "Hf", "count": 1, "Hirshfeld_charge_e": 1.29}, {"part": "O", "count": 1, "distances_Å": {"Hf–O": 1.703}, "Hirshfeld_charge_e": -0.37}, {"part": "I", "count": 1, "distances_Å": {"Hf–I": 2.592}, "Hirshfeld_charge_e": 0.08}], "angles_degrees": {"I–Hf–O": [108]}, "zero_point_energy_eV": 0.09, "harmonic_wavenumbers_cm⁻¹": "163 255 1034", "atoms_Å": "Hf 0.000 0.000 0.000; O -1.575 -0.583 0.278; I 1.210 -1.645 -1.597"}}, {"species": "HfOI⁻", "spin": "singlet", "spins_relaxed": ["singlet", "triplet"], "starts_relaxed": {"by the learned potential": 40, "by DFT": 16}, "in_ωB97X-D3(BJ)": {"parts": [{"part": "Hf", "count": 1, "Hirshfeld_charge_e": -0.05}, {"part": "O", "count": 1, "distances_Å": {"Hf–O": 1.763}, "Hirshfeld_charge_e": -0.57}, {"part": "I", "count": 1, "distances_Å": {"Hf–I": 2.8}, "Hirshfeld_charge_e": -0.38}], "angles_degrees": {"I–Hf–O": [118]}, "zero_point_energy_eV": 0.074, "harmonic_wavenumbers_cm⁻¹": "102 168 918", "atoms_Å": "Hf 0.000 0.000 0.000; O -0.832 0.519 1.465; I 2.739 0.531 -0.232"}}], "notes_on_the_results": {"doubts": ["The spin–orbit shift, which is only rough for a transition metal's ions, is 0.46 eV for e⁻ + HfOI → HfO + I⁺ + 2 e⁻ (and over 0.3 eV for 1 more threshold).", "In the reference determinant of B2GP-PLYP-D3(BJ), HfI is a mixture of spins (⟨S²⟩ is 1.01, against 0.75 for a pure doublet), which makes B2GP-PLYP-D3(BJ) less sure.", "In ωB97M-V, HfI⁺ is a mixture of spins (⟨S²⟩ is 0.43, against 0.00 for a pure singlet), and no energy is corrected for that."]}, "run_times": ["search over shapes, conformers and spins, with the learned potential OrbMol-v2, 2 runs (2 to 3 atoms): 12 to 13 s each on 4 vCPUs (AMD EPYC).", "ωB97X-D3(BJ) relaxations of a neutral species, with its vibrations, and its single points in four functionals and with spin–orbit coupling, and its ions at that structure, its Hartree–Fock orbitals and its dipole in small fields, in PySCF, 5 runs (1 to 3 atoms): 36 to 536 s each on 4 vCPUs (AMD EPYC).", "CCSD(T) in a quadruple-zeta basis, in PySCF, 3 runs (3 atoms): 69 to 301 s each on 8 vCPUs (AMD EPYC, Intel Xeon).", "search over the ions' shapes, conformers and spins, with the learned potential OrbMol-v2 (3 atoms): 23 s on 4 vCPUs (AMD EPYC).", "ωB97X-D3(BJ) relaxations of a cation, with its vibrations, and its single points in four functionals and with spin–orbit coupling, in PySCF, 5 runs (1 to 3 atoms): 7 to 681 s each on 4 vCPUs (AMD EPYC, Intel Xeon).", "ωB97X-D3(BJ) relaxations of an anion, with its vibrations, and its single points in four functionals and with spin–orbit coupling, in PySCF, 5 runs (1 to 3 atoms): 10 to 1,058 s each on 4 vCPUs (AMD EPYC, Intel Xeon).", "CCSD(T) in a quadruple-zeta basis, in PySCF, 12 runs (1 to 2 atoms): 5 to 679 s each on 4 vCPUs (AMD EPYC, Intel Xeon)."]}